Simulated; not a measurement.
{"formula": "ZrRuSi", "space_group": "P-62m", "property": "phonon-limited electrical resistivity", "method": {"name": "An attempt at harmonic phonons and their coupling to the electrons by linear response in r²SCAN, without spin–orbit coupling", "program": "dft", "known_error": "In our tests, several metals that have been made had an imaginary phonon in PBEsol, and of the 48 that didn't, three had one in r²SCAN."}, "notes": ["The remaining notes are on the crystal's structure and ground state.", "A real form can lie above another if it is made at high pressure or temperature. DFT can also misrank two forms, as r²SCAN puts rutile above anatase, and hcp Co above bcc."], "structure": {"cell": {"a": 6.681, "c": 3.694}, "sites": [["Zr", "3f", 0.4146, 0, 0], ["Ru", "3g", 0.7559, 0, 0.5], ["Si", "1a", 0, 0, 0], ["Si", "2d", "1/3", "2/3", 0.5]], "relaxed_in": "r²SCAN", "starting_structure": "a measured one from the Crystallography Open Database"}, "values": {"resistivity_300K_microohm_cm": null}, "ground_state": {"method": "r²SCAN", "program": "dft", "energy_above_hull_meV_per_atom": 10, "magnetic_order": "none"}, "notes_on_the_results": {"notes": ["No value is given. In r²SCAN it has an imaginary harmonic phonon, of 9.7i meV at q = (0.5, 0, 0.33) in the reciprocal axes of the cell that is given. The crystal may distort, or be held by its atoms' own motion, or the functional may be wrong. In that phonon, Ru has 44% of the atoms' mean square displacement, Si 40% and Zr 17%. That displacement is 54% in the plane of a and b and 46% along c. Of the mean square motion between Ru and its nearest neighbours (Si), 3% is along the bonds and the rest across them.", "The remaining notes are on the crystal's structure and ground state.", "The crystal lies 10 meV per atom above another structure of this formula, one built by analogy with a form of HfRuSi, in space group Ima2."]}, "run_times": {"this_property": ["r²SCAN single point, 2 runs (9 atoms): 12 s (96 k-points) and 26 s (832 k-points) on 4 vCPUs (Intel Xeon).", "r²SCAN relaxation (9 atoms, 360 k-points, 5 steps): 24 s on 4 vCPUs (Intel Xeon).", "r²SCAN DFPT electron–phonon coupling with its ground state, Boltzmann resistivity and Eliashberg equations, stopped early after an imaginary phonon (9 atoms, 324 k-points, 12-point q-mesh): 2.0 min on 60 vCPUs (Intel Xeon).", "Together these used 2.1 vCPU-hours."]}}